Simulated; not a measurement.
{"formula": "KTl3Br6", "space_group": "P2_1/c", "property": "Bader charges", "method": {"name": "r²SCAN+rVV10, with Bader's analysis of the density", "program": "our DFT code", "known_error": "In our tests on over 100 crystals, our DFT code's and VASP's mean charges of an element differed by 0.01 e in the median, and by about 0.3 e at most, in perchlorates, where our DFT code's match a calculation with all the electrons."}, "notes": ["Sites are numbered by element in the order of the structure's list, and are given only where an element's atoms differ by 0.05 e or more.", "A Bader charge is not an oxidation state: in a salt it's usually smaller, and in an alloy it also counts how the atoms share the space.", "Our own script averages the atoms' charges, and gives any maximum of the density on a bond between two like atoms of a non-metal or metalloid to those atoms.", "The values leave out spin–orbit coupling.", "The remaining notes are on the crystal's structure and ground state.", "The gap of a halide in r²SCAN+rVV10 is typically 25 to 35% too narrow, by our tests."], "structure": {"cell": {"a": 7.291, "b": 8.509, "c": 12.651, "beta": 120.87}, "sites": [["K", "2a", 0, 0, 0], ["Tl", "2d", 0.5, 0, 0.5], ["Tl", "4e", 0.1952, 0.0964, 0.7462], ["Br", "4e", 0.1354, 0.1595, 0.4554], ["Br", "4e", 0.285, 0.7154, 0.4272], ["Br", "4e", 0.4095, 0.0589, 0.264]], "relaxed_in": "r²SCAN+rVV10", "starting_structure": "a calculated one from the Alexandria database"}, "values": {"mean_charges_e": {"K": 0.84, "Tl": 0.86, "Br": -0.57}, "charges_of_unlike_sites_e": {"Tl1": 1.17, "Tl2": 0.7}, "mean_basin_volumes_Å3": {"K": 21.3, "Tl": 27.7, "Br": 38.6}}, "ground_state": {"method": "r²SCAN+rVV10", "program": "our DFT code", "energy_above_hull_meV_per_atom": 18, "magnetic_order": "none"}, "run_times": {"this_property": ["Our DFT code, r²SCAN+rVV10 single point with Bader charges (20 atoms, 60 k-points): 26 s on 16 vCPUs (Intel Xeon)."]}}